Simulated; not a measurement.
{"formula": "NaGaO2", "space_group": "Pna2_1", "property": "band gap under pressure", "method": {"name": "r²SCAN, from cells of slightly less and more volume with the shape and atoms relaxed, at 0 K", "program": "dft", "known_error": "In our tests of r²SCAN on nine mostly stiff crystals without moments, the gap's dE/d ln V was on average 1.0 eV from the measured one and its dE/dP 7 meV per GPa, though a soft crystal's error per GPa can be many times that."}, "notes": ["The remaining notes are on the crystal's structure and ground state.", "The gap in r²SCAN is typically 20 to 30% too narrow, by our tests."], "structure": {"cell": {"a": 5.516, "b": 7.189, "c": 5.284}, "sites": [["Na", "4a", 0.0673, 0.1225, 0], ["Ga", "4a", 0.0639, 0.6262, 0.0159], ["O", "4a", 0.0398, 0.5888, 0.3617], ["O", "4a", 0.1124, 0.1632, 0.4353]], "relaxed_in": "r²SCAN", "starting_structure": "a measured one from the Crystallography Open Database"}, "values": {"gap_slope_with_pressure_meV_per_GPa": 35.2, "gap_slope_with_log_volume_eV": -2.77, "least_direct_gap_slope_with_log_volume_eV": -2.77, "hydrostatic_bulk_modulus_GPa": 78.8}, "ground_state": {"method": "r²SCAN", "program": "dft", "energy_above_hull_meV_per_atom": 0, "band_gap_eV": 3.56, "magnetic_order": "none"}, "notes_on_the_results": {"notes": ["With 2% less and more volume (steps of 0.02 in ln V), and the shape and atoms relaxed, the pressure changes by +1.60 and −1.55 GPa, which is a bulk modulus of 78.8 GPa. Each 1% of volume changes a by 0.50%, b by 0.00% and c by 0.50%.", "The r²SCAN gap changes by +55 meV when squeezed and by −56 meV when stretched, so dE/d ln V is −2.77 eV and dE/dP is 35.2 meV per GPa.", "The gap stays direct, so the least direct gap has nearly the same slope."]}, "run_times": {"this_property": ["r²SCAN relaxation in a fixed cell, 8 runs (16 atoms, 200 k-points): from 12 s (1 step) to 28 s (4 steps) on 16 vCPUs (AMD EPYC), summing to 2.6 min.", "r²SCAN single point with band energies, 3 runs (16 atoms, bands at 42 k-points): from 23 s (54 k-points) to 23 s (48 k-points) on 4 vCPUs (AMD EPYC), summing to 69 s.", "Together these used 47 vCPU-minutes."]}}